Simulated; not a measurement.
{"formula": "YbI2", "space_group": "P-3m1", "property": "electronic permittivity and Born charges", "method": {"name": "HSE06 perturbation theory, with the ions held, on the structure from r²SCAN+rVV10", "program": "dft", "known_error": "In our tests of HSE06 on 19 crystals without moments, the electronic permittivity was typically 2% from the measured one, and at worst 35% too low."}, "notes": ["The indices and the reflectance, at normal incidence, hold well below the gap and above the vibrations, and the polarisability is by Clausius and Mossotti's relation. A single permittivity is a mean over directions, and the single index and the reflectance follow from the mean electronic permittivity. The principal indices are listed lowest first, and the birefringence is their spread.", "Tensors have x along a and y in the plane of a and b, and a Born tensor is that of the atom at its site's listed position, with a row for each direction of the field.", "The structure's stability wasn't tested in HSE06.", "The remaining notes are on the crystal's structure and ground state.", "r²SCAN binds trivalent Yb too weakly, by about 0.6 eV for each Yb atom beyond its usual error, and divalent YbCl₂ by 0.4, in our tests against measurement.", "r²SCAN puts ytterbium's filled 4f states too high, so the real gap may be much wider than r²SCAN's.", "The ground state's two gaps alone don't show whether spin–orbit coupling has inverted the bands.", "With spin–orbit coupling a gap in r²SCAN+rVV10 is usually too narrow, unless the bands are inverted, so it needn't be nearer the real one than the gap without."], "caution": "Some of these results are doubtful; see the notes after them.", "structure": {"cell": {"a": 4.402, "c": 6.983}, "sites": [["Yb", "1a", 0, 0, 0], ["I", "2d", "1/3", "2/3", 0.256]], "relaxed_in": "r²SCAN+rVV10", "starting_structure": "a calculated one from the Materials Project"}, "values": {"electronic_permittivity": 3.87, "refractive_index": 1.97, "principal_refractive_indices": [1.894, 2.004, 2.004], "birefringence": 0.11, "reflectance_below_the_gap": 0.106, "electronic_polarisability_Å3_per_formula_unit": 13.7, "electronic_permittivity_tensor": [[4.02, 0, 0], [0, 4.02, 0], [0, 0, 3.59]], "born_charges_e": [{"site": "Yb", "mean": 2.1, "tensor": [[2.39, 0, 0], [0, 2.39, 0], [0, 0, 1.52]]}, {"site": "I", "mean": -1.05, "tensor": [[-1.2, 0, 0], [0, -1.2, 0], [0, 0, -0.76]]}]}, "ground_state": {"method": "r²SCAN+rVV10", "program": "dft", "energy_above_hull_meV_per_atom": 0, "magnetic_order": "none"}, "notes_on_the_results": {"notes": ["Where the gap without exact exchange is narrow or closed, as it is here, HSE06's electronic permittivity can be far off.", "Spin–orbit coupling more than halves the gap in r²SCAN+rVV10, so these values, which leave it out, may be far off."]}, "run_times": {"this_property": ["HSE06 single point (3 atoms, 100 k-points): 21 s on 16 vCPUs (AMD EPYC).", "HSE06 DFPT permittivity and Born charges with their ground state (3 atoms, 100 k-points, 144-point k-mesh for the field's response in a reduced basis, 600-point k-mesh for the sum of the electric susceptibility, 18-point k-mesh for the exact exchange in that response): 5.2 min on 16 vCPUs (AMD EPYC).", "Together these used 89 vCPU-minutes."]}}